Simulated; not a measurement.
{"formula": "Sr2VWO6", "space_group": "C2/m", "property": "refractive index and optical absorption", "method": {"name": "r²SCAN+U by independent particles, moved to HSE06's gap, without excitons, local fields, phonons or spin–orbit coupling", "program": "dft", "known_error": "We have no test on magnets, and in our tests on 54 other crystals with direct gaps over 1.2 eV, it missed the refractive index measured below the gap by 3% on average."}, "notes": ["Those differ slightly, which adds to the error of any difference between the runs, and can by itself fail a check.", "In a magnet one shift for all transitions is crude, and those within an ion's own shell, which colour many such crystals, are missing. If p, d or f levels of W form a band edge, spin–orbit coupling mixes them, which can brighten a weak or forbidden transition, though not one that parity forbids, and can shrink the spread between polarisations.", "Spin–orbit coupling, which is left out, may change the gap and this spectrum.", "The onsets share the error of HSE06's gap. In our tests on 44 magnetic insulators of 3d metals, HSE06 missed the measured gap, mostly an edge of absorption, by 0.7 eV on average, and was usually too wide.", "The remaining notes are on the crystal's structure and ground state.", "The crystal's structure is within 0.1 Å of space group I4/m.", "The gap in r²SCAN+U may be too narrow, but a U on Mo or W can also open a gap in a crystal that is really a metal.", "The magnetic orders were compared without spin–orbit coupling, which is strong on W, and can change which is lowest.", "r²SCAN+U can choose the wrong magnetic order, or give one to a crystal that really has none.", "With a U, an order of the d orbitals can distort a crystal far more than it really does."], "caution": "Some of these results are doubtful; see the notes after them.", "values": {"refractive_index_at_long_wavelengths": 2.73, "electronic_permittivity": 7.58, "refractive_index_at_589_nm": 2.73, "refractive_index_at_589_nm_by_polarisation": {"perpendicular to the ab plane": 1.85, "along b": 2.96, "along a": 3.38}, "birefringence_at_long_wavelengths": 0.814, "birefringence_at_589_nm": 1.525, "abbe_number": null, "onset_of_direct_absorption_at_1_per_μm_eV": 1.12, "onset_above_band_gap_eV": 0.16, "onset_of_direct_absorption_at_10_per_μm_eV": 1.18, "direct_absorption_at_589_nm_per_μm": 1.3, "efficiency_of_an_ideal_solar_cell_0.5_μm_thick_by_direct_absorption_percent": 25.9}, "structure": {"cell": {"a": 7.858, "b": 7.977, "c": 5.552, "beta": 134.95}, "sites": [["Sr", "4g", 0, 0.2488, 0], ["V", "2c", 0, 0, 0.5], ["W", "2d", 0, 0.5, 0.5], ["O", "4h", 0, 0.2497, 0.5], ["O", "4i", 0.2186, 0, 0.998], ["O", "4i", 0.2885, 0, 0.5591]], "relaxed_in": "r²SCAN+U (U = 1 eV on V and 3 eV on W)", "starting_structure": "a calculated one from the Alexandria database"}, "ground_state": {"method": "r²SCAN+U", "program": "dft", "energy_above_hull_meV_per_atom": 0, "magnetic_order": "antiferromagnetic"}, "notes_on_the_results": {"notes": ["Every transition is moved up by 0.20 eV, which makes the least direct gap 1.12 eV, as in HSE06. The band gap in HSE06 is 0.96 eV, and without phonons nothing is absorbed between the two. The spectrum's run in the DFT code moved the transitions down by 0.69 eV, and our own script moved them from there to HSE06's direct gap, keeping their dipoles and finding the change in ε₁ by the Kramers–Kronig relation.", "The transition across r²SCAN+U's least direct gap is weak: its Kane energy 2|p|²/m is 0.99 eV, as a mean over polarisations. The first transition at that point whose mean Kane energy is 1 eV or more lies 1.14 eV higher. But absorption is strong just above that gap, so the transition across the least direct gap doesn't describe the edge.", "Some polarisation reaches 1 per μm at 1.12 eV, and at 2.22 eV all of them do, a spread of 1.10 eV. The first polarisation lies perpendicular to the ab plane and the last at 59° from c, 16° apart. In between, the strongest absorption falls back to 1.0 per μm, at 2.21 eV.", "Up to 8 eV, the mean ε₂, smoothed, has peaks of 10 at 1.3 eV, 8.4 at 2.4 eV and 4.9 at 5.9 eV.", "Light of 589 nm lies above the direct gap, so the index there is the real part of a complex one, which we haven't tested and which can change fast with the wavelength. The mean index doesn't rise from 656 nm to 486, where it is 2.19 and 2.17, so it has no Abbe number.", "The mean indices, the absorption, its onsets and the efficiency are from n and k averaged over the three principal polarisations, whose permittivities are the eigenvalues of the complex tensor. The electronic permittivity is the mean of those eigenvalues in the static limit, and so needn't be the mean index squared. At 589 nm the three polarisations have indices of 1.85, 2.96 and 3.38, and coefficients 4πk/λ of 1.8, 1.2 and 0.76 per μm. The onsets that are given for single polarisations are for linear ones, which needn't be these. Where the polarisations differ much, a real film or powder can be far from their mean, depending on its grains' size and orientation.", "Sunlight (AM1.5G) offers 50.4 mA/cm² above the band gap of 0.96 eV, of which a film 500 nm thick on a mirror, with no reflection at its front, absorbs 42.0 by direct transitions. With only the radiative loss of a perfect absorber with that gap, a film's efficiency would be 25.9%.", "HSE06 can hold up moments and open a false gap in a compound of a 4d or 5d metal that is really a metal, as many ruthenates and molybdates are.", "The remaining notes are on the crystal's structure and ground state.", "The crystal's relaxation began in space group P2_1/c with 20 atoms in the primitive cell, and ended within 0.03 Å of the higher symmetry of space group C2/m.", "The lowest calculated mixture of competing phases rests on the fitted energy of W, with which that metal's compounds are usually off by 0.1 eV for each of its atoms, and seldom by over 0.3. Alloys and other metal-rich compounds of W are left out in r²SCAN+U, and one of them might lower the mixture."]}, "run_times": {"this_property": ["HSE06 single point with band energies (20 atoms, 36 k-points, bands at 11 k-points, spin-polarised): 1.7 min on 16 vCPUs (AMD EPYC).", "PBEsol+U single point, 2 runs (20 atoms, 12 k-points, spin-polarised): 10 to 11 s each on 4 vCPUs (AMD EPYC).", "PBEsol+U search for the lowest filling of the orbitals (20 atoms, 12 k-points, spin-polarised, light settings): 51 s on 4 vCPUs (AMD EPYC).", "HSE06 single point with band energies, 2 runs (20 atoms, 36 k-points, bands at 11 k-points, spin-polarised): 9.5 to 24 min each on 16 vCPUs.", "r²SCAN+U single point with independent-particle optics, 2 runs (20 atoms, 150 k-points, spin-polarised): 82 s (1 k-point for the optics, 66 empty bands) and 43 min (96 empty bands) on 16 vCPUs (AMD EPYC).", "Together these used 21 vCPU-hours.", "Of these, the runs added for a hybrid functional (methods run: HSE06, PBEsol+U) used 9.3 vCPU-hours.", "Of these, the runs added for an absorption spectrum (methods run: r²SCAN+U) used 12 vCPU-hours.", "A calculation may also rest on runs that weren't added for it."]}}